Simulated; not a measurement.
{"title": "A matched pair for the selective deposition of HfO₂: HfCl₄, with BuPO₃H₂ as the inhibitor, on Co(0001) and on SiO₂", "precursor": "HfCl₄ [hafnium tetrachloride]", "inhibitor": "BuPO₃H₂ [butylphosphonic acid]", "co-reactant": "H₂O [water]", "series": ["Selective deposition: HfCl₄ [hafnium tetrachloride], after BuPO₃H₂ [butylphosphonic acid], on two surfaces. The first is each member in turn, and the second is amorphous SiO₂ with 4.1 OH per nm²", "Selective deposition: HfCl₄ [hafnium tetrachloride], after each inhibitor, on two surfaces. The first is bare Co(0001), and the second is amorphous SiO₂ with 4.1 OH per nm²"], "method": "Plane-wave PAW DFT, on periodic slabs. Learned potentials quenched any glass and proposed the poses and paths, and r²SCAN+rVV10 refined the lowest, so it gives the structures, bond lengths and charges. The other functionals' energies are single points on those structures, with hybrids only where the slab has a gap. A lower pose or path may exist, and only a few sorts of first reaction were searched. On a layer those were up to three sorts at what is left of the surface, and one attack on the inhibitor.", "known_errors": "Such calculations failed our test of whether they predict a measured selectivity. A kinetic rule, which we fixed beforehand, turned their energies into a call of growth on one surface, on the other, or with no selectivity. It was right for 22 of 50 published cases (44%), where always saying “no selectivity” is right for 25. Of the 25 selective cases it got 6 and had 3 backwards, and it called 9 of the other 25 selective. Where all the functionals agreed it was right for 19 of 38. On 24 further cases it got 11, as does that same guess. This tests the slabs, the energies and that rule together, and says nothing of any one energy's accuracy. The simpler comparisons of rates that are given here weren't tested themselves, and neither they nor the methods' agreement should be read as a forecast of whether or where a film grows. Each surface is one small, ideal patch, which is taken to stay as it is. A rate is that of the most reactive site that was found, however scarce, so a face with few such sites can seem as reactive as one with many. Steps, grain boundaries, dirt, later reactions, the precursor's decomposition in the gas and the growth of nuclei are left out, so a ratio of first steps' rates isn't a film's selectivity. This method's transition states missed our check against measurements: r²SCAN+rVV10 put 18 of 19, mostly of small molecules on silicon and metals, lower against the gas than experiments do, and was off by 0.38 eV on average (76% of their mean size, or 3.7 decades in a rate at 250 °C), and rev-vdW-DF2 by 0.30 eV (59%). A second check judged r²SCAN+rVV10's mean errors by pass marks that we fixed beforehand. Its measurements are mostly of small molecules, and its desorptions mostly of weakly bound ones, near 200 K. The 55 free-energy barriers to desorption from metals were 22% off, mostly too high, which passes, but is no better than guessing one value for all (rev-vdW-DF2 was 30% off, mostly too low, and misses). Without Au and Ag r²SCAN+rVV10's error is 32%, which would miss. The 31 on bare oxides and graphite were 18% off, which passes (rev-vdW-DF2 was 29% off, and misses). The 20 prefactors of desorption were 1.5 decades off, mostly too high, which only just passes, but is no better than guessing one value for all. The 16 free-energy barriers to a first reaction on metals were 26% off, mostly too low, which misses (rev-vdW-DF2 was 26% off, mostly too low, and misses). The 14 free-energy barriers to a layer's decomposition on metals were 51% off, mostly too high, which misses, and is no better than guessing one value for all (rev-vdW-DF2 was 50% off, and misses). The worst was four times too high, in a perfect layer that left its fragments no free site, and 3 more layers gave no value. The 10 chances that a precursor reacts at a collision were 4.2 decades off, too high in 8, which misses, and is no better than guessing one value for all (rev-vdW-DF2 was 4.0 decades off, too high in 8, and misses). About half of those references are our estimates from the dose that saturates a face, whereas the calculation is for its best site. The 12 chances that H₂ or CH₄ reacts at a collision with a metal were 1.6 decades off, too high in 12, which passes (rev-vdW-DF2 was 1.0 decades off, too high in 10, and passes). The 43 full layers' densities were 27% off, which misses. On metals the outcome was right for 42 of 43 molecules that react on heating, and 18 of 27 that leave whole, which misses. Another 5 of its slowest cases hadn't ended. No rate was checked for a precursor of Mo, Ru or Hf, on a native oxide, or for any precursor on a layer. The SiO₂ slab isn't in its lowest form. The values here count from the slab as it was prepared, unless they say otherwise.", "definitions": "Energies are electronic ones, in eV, with no zero-point term. A binding energy, a top and a reaction energy count from the surface and the molecule apart, and are negative where they lie lower. A reaction's top is its highest saddle, or what stands in for one, and its products may lie higher still. Its barrier is that top above the whole molecule's bound state, as it's given. No barrier was searched between that state and the gas or a path's start, so the desorption barrier is taken as the binding's size. A reaction's values are those of the site where its path was followed, and its product may lie lower at another. A table of the fastest reaction's rates takes each method's own fastest at each temperature. But on a layer each reaction's way in from the gas was followed too, and gives the top where it's the harder step. A layer's loss counts from the intact layer, with any co-reactant apart. It's that of one of the better-held molecules, so a weaker one may go sooner, and the last ones later. A method that has no value for it is given r²SCAN+rVV10's in the fates. Those and the uptakes are a freshly dosed layer's, before any co-reactant. A star marks what is bound to the surface, and ·H a molecule or ligand that has taken up a hydrogen.", "rates": {"about": "Rates are by transition-state theory, from each named method's energies on r²SCAN+rVV10's structures, with a value for each temperature. The spread is the range of the methods' logarithms. rev-vdW-DF2 and optB88-vdW are close kin, so their agreement shows little. Gases are ideal, with their translation, rigid rotation, symmetry number and spin. Calculated vibrations are r²SCAN+rVV10's harmonic ones, of the whole molecule and of the surface's light atoms that it engages. A small imaginary one counts as real, and any under 50 cm⁻¹ is raised to that. Vibrations from the clean face are r²SCAN+rVV10's harmonic ones for the same sort of state without the inhibitor, so they leave out any entropy that crowding takes. Estimated vibrations come from a rule of ours, which turns a gas's rigid motions into soft vibrations and is fitted to calculated ones, so their prefactors are only typical ones. On 919 calculated states, most of them outside that fit, it misses the free energy's thermal part by 12% on average (about 13-fold in a rate at 280 °C), and by far more with bulky ligands, so it's shifted to match a like calculated state where there is one. Every site is taken to cover 0.2 nm², to match the calculated one, to ignore its neighbours and to trap each molecule that strikes it while it's empty. Desorption follows from that by detailed balance. “At once” marks a constant over kT/h, about 10¹³ s⁻¹, where this theory fails and no spread is given. A reaction's rate is how fast an unreacted site is converted for good, if that were its only reaction. A product can fall back until its by-product leaves, or until a further step uses it up, which is assumed to take a second. Only the time that a site spends unreacted is counted, so a rate can exceed that step's. A layer's group that leaves as a molecule counts as lost only once it's in the gas. An H atom that splits off an arriving molecule on a metal is assumed not to return. The rate includes the wait for a molecule, so it can't exceed the collisions, and methods that all reach that limit may still differ on the barrier. Tunnelling, other conformers and a weakly bound molecule's free gliding are left out, so the spread isn't the whole error. These are single steps on an ideal face, and not rates of growth.", "celsius": [150, 250, 350], "pressures_Pa": {"precursor": 10, "inhibitor": 100, "co-reactant": 100}}, "surfaces": {"Co(0001)": {"is": "bare Co(0001)", "work_function_eV": {"r²SCAN+rVV10": 5.11}}, "SiO₂": {"is": "amorphous SiO₂ with 4.1 OH per nm²", "note": "This is one patch of 1.5 nm² of one glass, whose sites differ from each other and from other patches'. It has strained small rings, and hollows about 5 Å deep.", "slab's_band_edges_from_the_vacuum_eV": {"r²SCAN+rVV10": {"highest_filled": -8.15, "lowest_empty": -1.93}, "HSE06-D3(BJ)": {"highest_filled": -9.09, "lowest_empty": -1.75}}}}, "precursor_on_the_clean_surfaces": {"Co(0001)": {"cell": "0.84 nm², 64 atoms before the gas, 3×3 k-points and 510 eV", "whole_molecule": {"held_by": "7 bonds between its Hf and the face's Co and 6 bonds between its Cl and the face's Co", "shortest_distances_Å": {"its Hf to the face's Co": 2.31, "its Cl to the face's Co": 2.52}, "its_most_stretched_bond": "Hf–Cl, by 11%", "bader_charge_of_the_bound_molecule_e": -0.55, "binding_energy_eV": {"r²SCAN+rVV10": -2.2, "rev-vdW-DF2": -1.86, "optB88-vdW": -1.86, "spread": "0.34 eV (15%)"}, "vibrations": "calculated", "desorption": {"log10_prefactor_per_second_at_250_C": 16.7, "log10_rate_constant_per_second": {"r²SCAN+rVV10": [-8.2, -3.4, -0.2], "rev-vdW-DF2": [-4.2, -0.2, 2.5], "optB88-vdW": [-4.2, -0.1, 2.5], "spread": [4.0, 3.3, 2.7]}}}, "fastest_reaction_by_r²SCAN+rVV10_at_250_C": {"equation": "HfCl₄ → HfCl₃* + Cl*", "doubts": ["Some of these results are doubtful; see the notes after them."], "sort": "scission of its Hf–Cl bond", "lengths_at_its_top_Å": {"Hf–Cl, parting": 2.64}, "bader_charge_of_the_gas's_atoms_at_its_end_e": -0.39, "reaction_energy_eV": {"r²SCAN+rVV10": -2.23, "rev-vdW-DF2": -1.85, "optB88-vdW": -1.87, "spread": "0.38 eV (17%)"}, "vibrations": "calculated", "log10_prefactor_per_second_at_250_C": 12.3, "notes_on_the_results": {"doubts": ["By r²SCAN+rVV10 at 250 °C its product mostly falls back, so its rate rests on the assumed further step, and would be higher if that is quicker, as when its parts move apart on the metal or one of them desorbs."]}}}, "SiO₂": {"cell": "1.45 nm², 101 atoms before the gas, 1×1 k-points and 540 eV", "whole_molecule": {"held_by": "2 bonds between its Hf and the face's O and 2 hydrogen bonds between its Cl and the face's H", "shortest_distances_Å": {"its Hf to the face's O": 2.32, "its Cl to the face's H": 2.36}, "its_most_stretched_bond": "Hf–Cl, by 6%", "bader_charge_of_the_bound_molecule_e": -0.04, "binding_energy_eV": {"r²SCAN+rVV10": -1.32, "rev-vdW-DF2": -1.03, "optB88-vdW": -1.28, "HSE06-D3(BJ)": -1.36, "ωB97M-V": -1.44, "spread": "0.41 eV (31%)"}, "vibrations": "calculated", "desorption": {"log10_prefactor_per_second_at_250_C": 17.4, "log10_rate_constant_per_second": {"r²SCAN+rVV10": [3.0, 5.7, 7.6], "rev-vdW-DF2": [6.4, 8.5, 9.9], "optB88-vdW": [3.5, 6.2, 8.0], "HSE06-D3(BJ)": [2.5, 5.4, 7.3], "ωB97M-V": [1.6, 4.6, 6.7], "spread": [4.8, 3.9, 3.2]}}}, "fastest_reaction_by_r²SCAN+rVV10_at_250_C": {"equation": "O–H* + HfCl₄ → O–HfCl₃* + HCl", "sort": "exchange of its Cl with the face's O–H", "lengths_at_its_top_Å": {"O–H, parting": 1.39, "H–Cl, forming": 1.43, "Hf–O, forming": 2.1}, "reaction_energy_with_the_by_product_in_the_gas_eV": {"r²SCAN+rVV10": -0.56, "rev-vdW-DF2": -0.43, "optB88-vdW": -0.59, "HSE06-D3(BJ)": -0.66, "ωB97M-V": -0.67, "spread": "0.24 eV (43%)"}, "desorption_barrier_of_the_by_product_eV": {"r²SCAN+rVV10": 0.5, "rev-vdW-DF2": 0.4, "optB88-vdW": 0.49, "HSE06-D3(BJ)": 0.43, "ωB97M-V": 0.49, "spread": "0.10 eV (20%)"}, "vibrations": "calculated", "log10_prefactor_per_second_at_250_C": 12.5}}}, "inhibitor_on_the_clean_surfaces": {"Co(0001)": {"whole_molecule": {"held_by": "3 bonds between its O and the face's Co", "shortest_distances_Å": {"its O to the face's Co": 2.13}, "its_most_stretched_bond": "P–O, by 4%", "bader_charge_of_the_bound_molecule_e": -0.06, "binding_energy_eV": {"r²SCAN+rVV10": -1.75, "rev-vdW-DF2": -1.25, "optB88-vdW": -1.36, "spread": "0.50 eV (29%)"}, "vibrations": "calculated", "desorption": {"log10_rate_constant_per_second": {"r²SCAN+rVV10": [-1.2, 2.7, 5.3], "rev-vdW-DF2": [4.8, 7.6, 9.4], "optB88-vdW": [3.5, 6.5, 8.5], "spread": [6.0, 4.9, 4.1]}}}, "fastest_reaction_by_r²SCAN+rVV10_at_250_C": {"equation": "BuPO₃H₂ → O₂P(OH)Bu* + H*, by O–H scission", "doubts": ["Some of these results are doubtful; see the notes after them."], "sort": "scission of its O–H bond", "lengths_at_its_top_Å": {"O–H, parting": 1.31}, "bader_charge_of_the_gas's_atoms_at_its_end_e": -1.08, "reaction_energy_eV": {"r²SCAN+rVV10": -2.53, "rev-vdW-DF2": -1.96, "optB88-vdW": -2.1, "spread": "0.57 eV (23%)"}, "vibrations": "calculated", "log10_prefactor_per_second_at_250_C": 13.2, "notes_on_the_results": {"doubts": ["Its reaction energy is that of a lower form of the product, to which no way was calculated."]}}, "other_reactions": [{"equation": "BuPO₃H₂ → C₄H₁₀O₃P* + H*, by C–H scission", "r²SCAN+rVV10": {"reaction_energy_eV": -1.42}}]}, "SiO₂": {"cell": "1.45 nm², 101 atoms before the gas, 1×1 k-points and 540 eV", "whole_molecule": {"held_by": "2 hydrogen bonds between its O and the face's H and 2 hydrogen bonds between its H and the face's O", "shortest_distances_Å": {"its O to the face's H": 1.61, "its H to the face's O": 1.77}, "bader_charge_of_the_bound_molecule_e": 0.02, "binding_energy_eV": {"r²SCAN+rVV10": -1.62, "rev-vdW-DF2": -1.52, "optB88-vdW": -1.73, "HSE06-D3(BJ)": -1.7, "ωB97M-V": -1.57, "spread": "0.21 eV (13%)"}, "vibrations": "calculated", "desorption": {"log10_prefactor_per_second_at_250_C": 20.7, "log10_rate_constant_per_second": {"r²SCAN+rVV10": [2.3, 5.8, 8.2], "rev-vdW-DF2": [3.5, 6.8, 9.0], "optB88-vdW": [1.0, 4.8, 7.3], "HSE06-D3(BJ)": [1.3, 5.0, 7.5], "ωB97M-V": [2.9, 6.3, 8.6], "spread": [2.5, 2.0, 1.7]}}}, "fastest_reaction_by_r²SCAN+rVV10_at_250_C": {"equation": "OH* + BuPO₃H₂ → O₂P(OH)Bu* + H₂O", "sort": "condensation of its O–H with the face's O–H group", "lengths_at_its_top_Å": {"O–H, parting": 1.57, "Si–O, parting": 2.0, "H–O, forming": 1.0, "Si–O, forming": 1.71}, "reaction_energy_with_the_by_product_in_the_gas_eV": {"r²SCAN+rVV10": -0.85, "rev-vdW-DF2": -0.8, "optB88-vdW": -0.96, "HSE06-D3(BJ)": -0.97, "ωB97M-V": -0.88, "spread": "0.17 eV (20%)"}, "the_same_with_the_product_settled_to_a_lower_form_which_the_rates_do_not_use_eV": {"r²SCAN+rVV10": -1.06, "rev-vdW-DF2": -1.01, "optB88-vdW": -1.19, "HSE06-D3(BJ)": -1.18, "ωB97M-V": -1.04, "spread": "0.18 eV (17%)"}, "desorption_barrier_of_the_by_product_eV": {"r²SCAN+rVV10": 0.46, "rev-vdW-DF2": 0.36, "optB88-vdW": 0.41, "HSE06-D3(BJ)": 0.38, "ωB97M-V": 0.41, "spread": "0.10 eV (22%)"}, "vibrations": "calculated", "log10_prefactor_per_second_at_250_C": 12.1}, "other_reactions": [{"equation": "BuPO₃H₂ → O₂P(OH)Bu* + H*, by O–H scission, opening one of the face's Si–O bonds", "doubts": ["Some of these results are doubtful; see the notes after them."], "r²SCAN+rVV10": {"reaction_energy_eV": -1.45}, "notes_on_the_results": {"doubts": ["At 250 °C its product mostly falls back.", "Its top has no imaginary vibration among the atoms that were moved, so it's very flat, or needs more of the face to move.", "Its reaction energy is that of a lower form of the product, to which no way was calculated."]}}]}}, "inhibitor_layers": {"Co(0001)": {"form": "a layer of PC₄H₁₀O₃ from BuPO₃H₂, held by O–Co bonds (BuPO₃H₂ → PC₄H₁₀O₃* + ½ H₂)", "molecules_in_the_cell": 8, "molecules_per_nm2": 5.4, "height_Å": 8.6, "bonds_to_the_face": {"O–Co": {"for_each_molecule": 2.5, "mean_Å": 2.06}}, "share_of_the_face_hidden_from_above": 1.0, "widest_opening_from_above_Å": 0.0, "widest_opening_with_one_missing_Å": 1.6, "energy_of_adding_the_first_eV": {"r²SCAN+rVV10": -2.06, "rev-vdW-DF2": -1.34, "optB88-vdW": -1.49, "spread": "0.72 eV (35%)"}, "loss_by_heat": {"equation": "C₄H₁₀O₃P* → C₄H₁₀O₂P* + O*", "doubts": ["An acid's layer on a metal may also decompose by C–H scission, which wasn't searched, and so may go far sooner than this.", "Some of these results are doubtful; see the notes after them."], "reaction_energy_eV": {"r²SCAN+rVV10": 1.33, "rev-vdW-DF2": 1.4, "optB88-vdW": 1.49, "spread": "0.16 eV (12%)"}, "vibrations": "calculated and estimated", "notes_on_the_results": {"doubts": ["By r²SCAN+rVV10 at 250 °C its product mostly falls back, so its rate of crossing is an upper limit on its decomposing by this path.", "In C₄H₁₀O₃P* → C₄H₁₀O₂P* + O* nothing was followed to the gas. Its products lie where the path ended, which may be far above their lowest places. So the molecule may decompose nearly as fast as it crosses that top."]}}, "loss_by_H₂O": {"equation": "C₄H₁₀O₃P* + H₂O → BuPO₃H₂ + OH*", "doubts": ["Some of these results are doubtful; see the notes after them."], "vibrations": "calculated", "notes_on_the_results": {"doubts": ["The layer is crowded, in that its weakest molecule gains 0.4 eV less than a lone one in r²SCAN+rVV10. Any one molecule's loss can relieve that, so a fast loss may only thin the layer."]}}}, "SiO₂": {"form": "a layer of PC₄H₁₀O₃ from BuPO₃H₂, held by O–Si bonds, in place of some of the face's OH (BuPO₃H₂ + OH* → PC₄H₁₀O₃* + H₂O)", "molecules_in_the_cell": 5, "molecules_per_nm2": 3.4, "height_Å": 6.0, "bonds_to_the_face": {"O–Si": {"for_each_molecule": 1.0, "mean_Å": 1.62}}, "hydrogen_bonds": {"the face's O–H to its O": {"for_each_molecule": 0.2, "mean_Å": 1.59}, "its O–H to the face's O": {"for_each_molecule": 0.2, "mean_Å": 1.89}}, "share_of_the_face_hidden_from_above": 0.88, "widest_opening_from_above_Å": 2.2, "widest_opening_with_one_missing_Å": 2.9, "face's_protons_left_in_the_cell": {"O–H": 1}, "energy_of_adding_the_first_eV": {"r²SCAN+rVV10": -1.03, "rev-vdW-DF2": -1.0, "optB88-vdW": -1.17, "HSE06-D3(BJ)": -1.16, "ωB97M-V": -1.01, "spread": "0.17 eV (17%)"}, "loss_by_heat": {"equation": "C₄H₁₀O₃P* + H* → BuPO₃H₂", "doubts": ["Some of these results are doubtful; see the notes after them."], "note": "In r²SCAN+rVV10 its top is crossed far faster than this, and the rate is set by the escape of what leaves.", "reaction_energy_with_the_by_product_in_the_gas_eV": {"r²SCAN+rVV10": 3.76, "rev-vdW-DF2": 3.46, "optB88-vdW": 3.73, "HSE06-D3(BJ)": 3.72, "ωB97M-V": 3.72, "spread": "0.30 eV (8%)"}, "vibrations": "calculated", "notes_on_the_results": {"doubts": ["The layer is crowded, in that its weakest molecule gains 0.4 eV less than a lone one in r²SCAN+rVV10. Any one molecule's loss can relieve that, so a fast loss may only thin the layer.", "At the end of the path of C₄H₁₀O₃P* + H* → BuPO₃H₂, what should leave has given a proton away, and is still bonded to the face's Si. So that state isn't the equation's products, and no energy is given for those on the surface."]}}, "loss_by_H₂O": {"equation": "C₄H₁₀O₃P* + H₂O → BuPO₃H₂ + OH*", "doubts": ["Some of these results are doubtful; see the notes after them."], "vibrations": "calculated", "notes_on_the_results": {"doubts": ["One of its bonds parts where no saddle was located, so its saddle is that of another stage.", "The layer is crowded, in that its weakest molecule gains 0.4 eV less than a lone one in r²SCAN+rVV10. Any one molecule's loss can relieve that, so a fast loss may only thin the layer."]}}}}, "precursor_on_a_full_layer": {"Co(0001)": {"note": "These take the layer as given, though r²SCAN+rVV10 doesn't show it to stay at 350 °C.", "not_searched": ["The products of scission of its Hf–Cl bond didn't keep their bonds as DFT relaxed them."], "whole_molecule": {"held_by": "no bond or hydrogen bond, going by distances", "shortest_distances_Å": {"its Hf to an inhibitor's H": 2.81}, "height_of_its_Hf_above_the_undisturbed_layer's_highest_heavy_atom_Å": 3.2, "bader_charge_of_the_bound_molecule_e": 0.0, "binding_energy_eV": {"r²SCAN+rVV10": -0.35, "rev-vdW-DF2": -0.29, "optB88-vdW": -0.46, "spread": "0.17 eV (49%)"}, "vibrations": "estimated", "desorption": {"log10_rate_constant_per_second": {"r²SCAN+rVV10": ["at once", "at once", "at once"], "rev-vdW-DF2": ["at once", "at once", "at once"], "optB88-vdW": [12.4, "at once", "at once"]}}}}, "SiO₂": {"cell": "1.45 nm², with 181 atoms in the slab and its layer, 1×1 k-points and a cutoff of 540 eV", "doubts": ["Some of these results are doubtful; see the notes after them."], "whole_molecule": {"held_by": "bonding of its Hf to an inhibitor's O and hydrogen bonding of its Cl to an inhibitor's H", "shortest_distances_Å": {"its Cl to an inhibitor's H": 2.11, "its Hf to an inhibitor's O": 2.06}, "height_of_its_Hf_above_the_undisturbed_layer's_highest_heavy_atom_Å": -3.4, "bader_charge_of_the_bound_molecule_e": -0.12, "binding_energy_eV": {"r²SCAN+rVV10": -2.01, "rev-vdW-DF2": -1.62, "optB88-vdW": -1.96, "HSE06-D3(BJ)": -2.02, "ωB97M-V": -2.24, "spread": "0.62 eV (31%)"}, "vibrations": "estimated", "desorption": {"log10_prefactor_per_second_at_250_C": 17.2, "log10_rate_constant_per_second": {"r²SCAN+rVV10": [-6.1, -1.7, 1.4], "rev-vdW-DF2": [-1.5, 2.1, 4.5], "optB88-vdW": [-5.5, -1.2, 1.8], "HSE06-D3(BJ)": [-6.2, -1.7, 1.3], "ωB97M-V": [-8.8, -3.8, -0.5], "spread": [7.3, 5.9, 5.0]}}}, "other_reactions": [{"equation": "O–H* + HfCl₄ → O–HfCl₃* + HCl", "doubts": ["Some of these results are doubtful; see the notes after them."], "r²SCAN+rVV10": {"reaction_energy_with_the_by_product_in_the_gas_eV": -0.07}, "notes_on_the_results": {"doubts": ["Its saddle wasn't followed down to the reactants and the products.", "In DFT its products didn't keep the equation's bonds while they lay together on the surface, so only their energy apart is given.", "Other bonds changed too, or an inhibitor was pushed up, and the energies include that."]}}], "notes_on_the_results": {"doubts": ["A proton of the surface has already moved in the bound state, from which no path was searched, so a barrier from it is an upper limit, and a rate that waits on it a lower one.", "Other bonds changed too, or an inhibitor was pushed up, and the energies include that."]}}}, "precursor_on_a_layer_with_one_molecule_missing": {"Co(0001)": {"note": "These take the layer as given, though r²SCAN+rVV10 doesn't show it to stay at 350 °C.", "whole_molecule": {"held_by": "no bond or hydrogen bond, going by distances", "shortest_distances_Å": {"its Hf to an inhibitor's H": 2.87}, "height_of_its_Hf_above_the_undisturbed_layer's_highest_heavy_atom_Å": 1.3, "bader_charge_of_the_bound_molecule_e": 0.01, "binding_energy_eV": {"r²SCAN+rVV10": -0.45, "rev-vdW-DF2": -0.49, "optB88-vdW": -0.73, "spread": "0.28 eV (62%)"}, "vibrations": "estimated", "desorption": {"log10_rate_constant_per_second": {"r²SCAN+rVV10": [12.5, "at once", "at once"], "rev-vdW-DF2": [12.0, 12.9, "at once"], "optB88-vdW": [9.1, 10.5, 11.5], "spread": [3.4, null, null]}}}}, "SiO₂": {"cell": "1.45 nm², with 165 atoms in the slab and its layer, 1×1 k-points and a cutoff of 540 eV", "whole_molecule": {"held_by": "bonding of its Hf to an inhibitor's O, hydrogen bonding of its Cl to an inhibitor's H and hydrogen bonding of its Cl to the face's H", "shortest_distances_Å": {"its Cl to an inhibitor's H": 2.13, "its Hf to an inhibitor's O": 2.1}, "height_of_its_Hf_above_the_undisturbed_layer's_highest_heavy_atom_Å": -3.0, "bader_charge_of_the_bound_molecule_e": -0.1, "binding_energy_eV": {"r²SCAN+rVV10": -2.31, "rev-vdW-DF2": -1.99, "optB88-vdW": -2.47, "HSE06-D3(BJ)": -2.4, "ωB97M-V": -2.63, "spread": "0.64 eV (28%)"}, "vibrations": "estimated", "desorption": {"log10_prefactor_per_second_at_250_C": 18.0, "log10_rate_constant_per_second": {"r²SCAN+rVV10": [-9.6, -4.3, -0.8], "rev-vdW-DF2": [-5.8, -1.3, 1.8], "optB88-vdW": [-11.6, -5.9, -2.1], "HSE06-D3(BJ)": [-10.7, -5.2, -1.5], "ωB97M-V": [-13.4, -7.4, -3.3], "spread": [7.6, 6.1, 5.1]}}}, "other_reactions": [{"equation": "O–H* + HfCl₄ → O–HfCl₃* + HCl", "r²SCAN+rVV10": {"reaction_energy_with_the_by_product_in_the_gas_eV": -0.95}}]}}, "comparison": {"about": "These are calculated steps on ideal slabs, and no forecast of whether or where a film grows, even where the methods agree. A rule that we built on such steps called 22 of 50 published cases of selective deposition rightly (44%), where always saying “no selectivity” gets 25. What follows comes from the same states as the rates above. The precursor's uptake is how often an empty site gains it for at least a second. Where the bound molecule stays that long, every collision is assumed to count, less any that a calculated saddle before that state turns back. Otherwise it's the collisions times the chance of its likeliest reaction that leaves its central atom there. It has a range where a product can fall back or carry that atom off, or where the whole molecule, if it ignored its neighbours, would fill most sites but leaves within a second, as the further step that uses that state up takes a second or no time. Where r²SCAN+rVV10 has a by-product leave within that second, its calculated exit is the further step, and gives no range. By our own criterion the inhibitor stays where a lone molecule takes the layer's form within 100 s at 100 Pa, and then can't return to the gas within a second. A form that loses an H to a metal, or an acidic one to a bare metallic nitride's N or a metal's adsorbed O (whose hop to the metal is assumed), stays instead unless it's over 0.2 eV uphill in free energy, with that H adsorbed or gone as H₂ at 0.1 Pa, and always where we lack the H's energy. The layer is then taken to be complete, unless heat removes one of its molecules, or takes one over the top of a scission on a metal (other than a β hydrogen's), within a second, which may only thin it, and the precursor then has no rate. Nor has it where a form that wouldn't last crosses such a top, or loses one of two fragments other than H, sooner than it returns to the gas. Otherwise, where no form stays the surface is taken to be clean, though a few molecules may still break there, and where only another form does, whose layer wasn't calculated, the precursor has no rate. A layer is full by our own cut-off on what a further molecule gains, and a missing molecule's site is as it was before the inhibitor came. Further bonds, cross-links and reactions of a molecule's leftover ligands are left out, and only a few sorts of loss were searched. A form that has given off a by-product is assumed not to return, though on a hydroxylated oxide it might, by taking a neighbouring OH's proton.", "the_inhibitor's_fate": {"Co(0001)": {"note": "These leave out a possible way of decomposing, which wasn't searched.", "r²SCAN+rVV10": ["stays", "stays", "may decompose"], "rev-vdW-DF2": ["stays", "stays", "may decompose"], "optB88-vdW": ["stays", "stays", "may decompose"]}, "SiO₂": {"r²SCAN+rVV10": ["stays", "stays", "stays"], "rev-vdW-DF2": ["stays", "stays", "stays"], "optB88-vdW": ["stays", "stays", "stays"], "HSE06-D3(BJ)": ["stays", "stays", "stays"], "ωB97M-V": ["stays", "stays", "stays"]}}, "log10_of_the_precursor's_uptake_on_Co(0001)_over_that_on_SiO₂": {"without the inhibitor": {"r²SCAN+rVV10": [0.0, 0.0, 0.0], "rev-vdW-DF2": [0.1, 0.4, "-1.3 to 1.0"], "optB88-vdW": [0.0, 0.0, "-2.0 to 0.1"], "spread": [0.1, 0.4, 2.0]}}, "at_250_C": {"the inhibitor": "By r²SCAN+rVV10, on Co(0001) the inhibitor stays, and on SiO₂ it stays. On Co(0001) heat breaks up a better-held molecule of the layer in very roughly 10^2 s (C₄H₁₀O₃P* → C₄H₁₀O₂P* + O*, +1.3 eV), though its fragments lie so high, where its path ended, that they would nearly always rejoin. What that leaves can differ from the calculated gap. On Co(0001) the layer may decompose far sooner than calculated, by a scission that wasn't searched.", "without the inhibitor": "By r²SCAN+rVV10, on Co(0001) the precursor binds by 2.2 eV and stays, and is assumed to be taken up at every collision, which is an upper limit, as any barrier on its way in is left out. On SiO₂ the precursor is taken up by reacting (O–H* + HfCl₄ → O–HfCl₃* + HCl), at about 10^4 s⁻¹. Its calculated uptake is within tenfold on the two by all 3 methods. It's over 1 s⁻¹ on both by all 3 methods."}}, "run_times": {"about": "Measured hours of all the calculations that this pair draws on, most of which other records share. A card is a GPU.", "programs": ["dft", "dft", "PET-MAD-S 1.6.0", "PET-OMat-S 1.0.0", "simple-dftd3 1.7"], "r²SCAN+rVV10": {"core_hours": 5676.52}, "rev-vdW-DF2": {"core_hours": 309.36}, "optB88-vdW": {"core_hours": 308.75}, "HSE06-D3(BJ)": {"core_hours": 2.61, "card_hours": 0.23}, "ωB97M-V": {"core_hours": 3.66, "card_hours": 0.49}, "searches, and other runs": {"core_hours": 1420.63, "card_hours": 0.29}}}